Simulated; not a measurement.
{"formula": "Y4BiPSe2", "space_group": "P2/m", "property": "relaxed structure and formation energy", "method": {"name": "r²SCAN+rVV10", "program": "dft"}, "notes": ["A learned potential took the relaxation's first steps, and DFT finished it. No distortion of lower symmetry was looked for, except any that an order of spins or orbitals brings, so the crystal may be unstable against one.", "The values with spin–orbit coupling rest on a further run, with no atom moved. All the others leave it out.", "The hull is built from a list of measured and predicted phases of these elements, in the same method. Most of those were relaxed by a learned potential and then loosely by DFT, which in a few left the potential's cell as it was.", "In our tests the cohesive energies of 22 transition metals missed by 0.4 eV per atom on average, and a compound carries its elements' errors in proportion.", "Without spin–orbit coupling, which lowers free atoms of Tl, Pb, Bi and Po, the cohesive energy is too high.", "The states at the Fermi level are averaged over about 0.1 eV.", "A label such as Y1 counts that element's sites, in the structure's order.", "Our list of phases has no other structure of this formula, so none was compared."], "values": {"formation_energy_eV_per_atom": -1.777, "energy_above_hull_meV_per_atom": 63, "cohesive_energy_eV_per_atom": 5.39, "band_gap_eV": 0.0, "states_at_fermi_level_per_eV_per_atom": 0.38, "unenhanced_sommerfeld_coefficient_mJ_per_K2_per_mol_of_atoms": 0.9, "density_g_per_cm3": 6.18, "volume_Å3_per_atom": 25.32, "magnetic_order": "none", "formation_energy_with_spin_orbit_eV_per_atom": -1.772, "band_gap_with_spin_orbit_eV": 0.0, "states_at_fermi_level_with_spin_orbit_per_eV_per_atom": 0.39, "dimensions_of_bonding": 3, "is_polar": false, "nearest_neighbours_Å": {"Y–P": 2.82, "Y–Se": 2.86, "Y–Bi": 3.01}, "neighbours": {"Y1": "2 P at 2.84 Å, 3 Se (1 at 2.87 and 2 at 3.03 Å) and 1 Bi at 3.01 Å", "Y2": "1 P at 2.82 Å, 3 Se (2 at 2.86 and 1 at 3.06 Å) and 2 Bi at 3.02 Å [YPSe₃, with angles of 90, 93 and 176°]", "Bi": "6 Y (2 at 3.01 and 4 at 3.02 Å) [octahedron, angles 85 to 95°]", "P": "6 Y (2 at 2.82 and 4 at 2.84 Å)", "Se1": "6 Y (4 at 3.03 and 2 at 3.06 Å)", "Se2": "6 Y (4 at 2.86 and 2 at 2.87 Å)"}, "shortest_distances_of_other_pairs_Å": {"Y–Y": 3.89}, "lowest_mixture_of_other_formulas": [{"formula": "Y4PSe3", "space_group": "Cmmm", "share_of_atoms": 0.5, "formation_energy_eV_per_atom": -2.074, "structure_is_from": "Alexandria"}, {"formula": "YBi", "space_group": "Fm-3m", "share_of_atoms": 0.25, "formation_energy_eV_per_atom": -1.141, "structure_is_from": "the Materials Project"}, {"formula": "Y2PSe", "space_group": "R-3m", "share_of_atoms": 0.25, "formation_energy_eV_per_atom": -2.07, "structure_is_by_analogy": true}], "energy_above_that_mixture_meV_per_atom": 63}, "structure": {"cell": {"a": 7.141, "b": 4.135, "c": 7.27, "beta": 109.36}, "sites": [["Y", "2m", 0.2394, 0, 0.728], ["Y", "2n", 0.2528, 0.5, 0.2727], ["Bi", "1a", 0, 0, 0], ["P", "1f", 0, 0.5, 0.5], ["Se", "1e", 0.5, 0.5, 0], ["Se", "1g", 0.5, 0, 0.5]], "relaxed_in": "r²SCAN+rVV10", "before_relaxation": {"source": "a calculated one from the Alexandria database", "space_group": "P2/m", "cell": {"a": 7.179, "b": 4.159, "c": 7.337, "beta": 109.38}, "sites": [["Y", "2m", 0.2389, 0, 0.7267], ["Y", "2n", 0.2527, 0.5, 0.2752], ["Bi", "1a", 0, 0, 0], ["P", "1f", 0, 0.5, 0.5], ["Se", "1e", 0.5, 0.5, 0], ["Se", "1g", 0.5, 0, 0.5]]}}, "notes_on_the_results": {"notes": ["Through its 2 P and 3 Se, Y1 shares edges with 8 Y, and corners with 9 Y (Y–P/Se–Y 92 to 180°). Through its 1 P and 3 Se, Y2 shares edges with 5 Y, and corners with 10 Y (Y–P/Se–Y 92 to 180°). That count leaves out Bi.", "The formation energy is relative to hcp Y (ferromagnetic in r²SCAN+rVV10, unlike the real metal; the moments lower that metal by about 40 meV per Y atom), rhombohedral Bi, black P (measured enthalpies usually start from red P or else from white P, which lies higher) and trigonal Se.", "No lower state came from starting with parallel spins."], "on_the_method": {"known_error": "On compounds with a large volume per atom in our tests, it missed measured formation enthalpies by 0.06 eV per atom and volumes by 1.7% on average. Its competing phases and elements may have used any of our builds. Put on one zero, their energies agreed within 0.13 meV per atom in nine of ten, but about one magnetic run in fifty ended in another state."}}, "run_times": {"relaxation_and_ground_state": ["The learned potential PET-MAD, first guess at the structure, which DFT may not use (8 atoms): 11 s on 4 vCPUs (Intel Xeon).", "r²SCAN+rVV10 single point, 2 runs (8 atoms): 11 s (150 k-points, light settings) and 14 s (48 k-points, spin-polarised) on 4 vCPUs.", "r²SCAN+rVV10 single point, 3 runs (8 atoms): from 6 s (150 k-points, spin-polarised, light settings) to 9 s (420 k-points) on 16 vCPUs, summing to 23 s.", "r²SCAN+rVV10 relaxation (8 atoms, 200 k-points, 5 steps): 11 s on 16 vCPUs (AMD EPYC).", "r²SCAN+rVV10 single point with band energies (8 atoms, 240 k-points, bands at 324 k-points): 15 s on 16 vCPUs (Intel Xeon).", "r²SCAN+rVV10 single point with density of states (8 atoms, 96 k-points, 768-point k-mesh for the density of states): 11 s on 16 vCPUs (Intel Xeon).", "r²SCAN+rVV10+SOC single point with density of states (8 atoms, 96 k-points, 768-point k-mesh for the density of states): 34 s on 16 vCPUs (Intel Xeon).", "Together these used 27 vCPU-minutes."]}}